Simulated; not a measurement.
{"formula": "YScTe2", "space_group": "R-3m", "property": "Bader charges", "method": {"name": "r²SCAN+rVV10, with Bader's analysis of the density", "program": "our DFT code", "known_error": "In our tests on over 100 crystals, our DFT code's and VASP's mean charges of an element differed by 0.01 e in the median, and by about 0.3 e at most, in perchlorates, where our DFT code's match a calculation with all the electrons."}, "notes": ["A Bader charge is not an oxidation state: in a salt it's usually smaller, and in an alloy it also counts how the atoms share the space.", "Our own script averages the atoms' charges, and gives any maximum of the density on a bond between two like atoms of a non-metal or metalloid to those atoms.", "Electrons between the atoms, as in an electride, count as an atom's unless the density has a maximum there.", "The values leave out spin–orbit coupling."], "caution": "The crystal's structure or ground state is in some doubt; see the notes after the results.", "values": {"mean_charges_e": {"Y": 1.63, "Sc": 1.5, "Te": -1.56}, "mean_basin_volumes_Å3": {"Y": 17.1, "Sc": 12.8, "Te": 39.1}}, "structure": {"cell": {"a": 4.242, "c": 20.806}, "sites": [["Y", "3a", 0, 0, 0], ["Sc", "3b", 0, 0, 0.5], ["Te", "6c", 0, 0, 0.245]], "relaxed_in": "r²SCAN+rVV10", "starting_structure": "a calculated one from the Alexandria database"}, "ground_state": {"method": "r²SCAN+rVV10", "program": "our DFT code", "energy_above_hull_meV_per_atom": 59, "magnetic_order": "none"}, "notes_on_the_results": {"notes": ["The remaining notes are on the crystal's structure and ground state.", "Another structure of this formula, one from OQMD in space group P-3m1, lies 45 meV per atom below the crystal."]}, "run_times": {"this_property": ["Our DFT code, r²SCAN+rVV10 single point with Bader charges (4 atoms, 2,048 k-points): 34 s on 4 vCPUs (Intel Xeon)."]}}